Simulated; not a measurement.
{"formula": "Pt6Zn8Al", "space_group": "R-3", "property": "orbital make-up of the electronic states", "method": {"name": "r²SCAN, with Löwdin's projections of the states", "program": "our DFT code", "known_error": "In our tests on 61 crystals, our DFT code and VASP agreed within 0.05 eV on a centre and 1 point on a share nine times in ten, but another choice of orbitals often changes a share by 10 to 60% of itself, and typically moves a centre by 0.1 eV, or by 0.3 for an early metal's d and 0.7 for a metal's p."}, "notes": ["Our DFT code projects the states on free atoms' orbitals, made orthogonal by Löwdin's method, and our own script averages over energy, so counts and shares are approximate.", "A shell's centre is the mean energy of the middle 80% of its filled states, over all its element's atoms, and its marks are the means around their 10% and 90% points. Its count includes its share of the bonds, so a formally empty shell has one too.", "In our tests against measurement (in arXiv:1505.05245 and arXiv:2007.11150), r²SCAN put the d states of Zn and Cd 1.6 to 3.2 eV too high.", "Energies are from the Fermi level, and states are counted down to −12 eV, or −17 for Zn 3d and Al 3p. A shell may have gaps between its marks, so its centre is a mean and needn't be a level. Weight in a distant band can pull a mark far out, and the centre too.", "Densities of states are of both spins, and are converged to about 5%, except beside narrow peaks and in dips. Those at the Fermi level are averaged over about 0.1 eV, so beside a steep edge they take in its tail.", "These states are calculated without spin–orbit coupling, which would split Pt 5d."], "caution": "Some of these results are doubtful; see the notes after them.", "structure": {"cell": {"a": 7.319, "c": 15.543}, "sites": [["Pt", "18f", 0.0008, 0.3297, 0.0514], ["Zn", "6c", 0, 0, 0.3321], ["Zn", "18f", -0.0004, 0.3341, 0.8799], ["Al", "3a", 0, 0, 0]], "relaxed_in": "r²SCAN", "starting_structure": "a calculated one from the Alexandria database"}, "values": {"filled_shells": {"Pt 5d": {"electrons_per_atom": 9.3, "centre_eV": -3.48, "lower_mark_eV": -6.1, "upper_mark_eV": -1.8}, "Zn 3d": {"electrons_per_atom": 10.0, "centre_eV": -7.23, "lower_mark_eV": -7.7, "upper_mark_eV": -6.3}, "Al 3p": {"electrons_per_atom": 2.4, "centre_eV": -4.56, "lower_mark_eV": -8.0, "upper_mark_eV": -0.7}}, "states_at_the_fermi_level_per_eV_per_atom": 0.36, "mean_states_per_eV_per_atom_in_ranges_from_the_fermi_level": {"−1.5 to 0 eV": 0.32, "−0.3 to 0 eV": 0.36, "0 to 0.3 eV": 0.34, "0 to 1.5 eV": 0.31}, "shares_at_the_fermi_level_percent": {"Pt 5d": 28, "Al 3p": 8, "Zn 3d": 2, "the rest": 62}, "states_at_the_fermi_level_per_eV_per_atom_of_its_element": {"Pt 5d": 0.25, "Zn 3d": 0.012, "Al 3p": 0.44}}, "ground_state": {"method": "r²SCAN", "program": "our DFT code", "energy_above_hull_meV_per_atom": 92, "magnetic_order": "none"}, "notes_on_the_results": {"notes": ["Within 1.5 eV of the Fermi level the density of states, per eV and atom and averaged over about 0.1 eV, is highest (0.42) at +0.40 eV. Within 1.5 eV of the Fermi level it is lowest (0.18) at the upper end of that range.", "The rest of the states lies in shells that aren't named, such as most elements' outer s, or in no orbital, as between the atoms. At the Fermi level it is so large that the named shells are a poor description. Most metals' empty p shells aren't projected on, so their neighbours' counts and shares take in part of that weight."]}, "run_times": {"this_property": ["Our DFT code, r²SCAN single point with density of states (15 atoms, 6×6×6 k-mesh, 11×11×11 k-mesh for the density of states): 59 s on 16 vCPUs (Intel Xeon)."]}}